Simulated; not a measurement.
{"formula": "PaSe2I2", "space_group": "C2/m", "property": "Bader charges", "method": {"name": "r²SCAN+rVV10, with Bader's analysis of the density", "program": "our DFT code", "known_error": "In our tests on over 100 crystals, our DFT code's and VASP's mean charges of an element differed by 0.01 e in the median, and by about 0.3 e at most, in perchlorates, where our DFT code's match a calculation with all the electrons."}, "notes": ["A Bader charge is not an oxidation state: in a salt it's usually smaller, and in an alloy it also counts how the atoms share the space.", "Our own script averages the atoms' charges, and gives any maximum of the density on a bond between two like atoms of a non-metal or metalloid to those atoms.", "The values leave out spin–orbit coupling.", "The remaining notes are on the crystal's structure and ground state.", "Few compounds of Pa have been made, so a missing competing phase is likelier than usual.", "A partly filled 5f shell has several states in r²SCAN, and a calculation can end in one that is up to 0.1 eV per atom above the lowest, with another gap and another ranking of the magnetic orders.", "r²SCAN puts the filled 5f levels of protactinium too high and the empty ones too low, so the real gap may be much wider than r²SCAN's, as it was by 1.5 to 2 eV in our tests of three dioxides.", "The ground state's band edges weren't searched for again with spin–orbit coupling, so its gap with that may be too wide. The ground state's two gaps alone don't show whether spin–orbit coupling has inverted the bands.", "r²SCAN+rVV10 can choose the wrong magnetic order, or give one to a crystal that really has none."], "caution": "The crystal's structure or ground state is in some doubt; see the notes after the results.", "structure": {"cell": {"a": 7.567, "b": 13.326, "c": 7.664, "beta": 111.05}, "sites": [["Pa", "4g", 0, 0.1372, 0], ["Se", "4i", 0.1338, 0, 0.3165], ["Se", "4i", 0.319, 0, 0.1275], ["I", "8j", 0.237, 0.1972, 0.7471]], "relaxed_in": "r²SCAN+rVV10", "starting_structure": "a calculated one from the Alexandria database"}, "values": {"mean_charges_e": {"Pa": 2.01, "Se": -0.46, "I": -0.54}, "mean_basin_volumes_Å3": {"Pa": 20.9, "Se": 33.1, "I": 45.1}}, "ground_state": {"method": "r²SCAN+rVV10", "program": "our DFT code", "energy_above_hull_meV_per_atom": 48, "magnetic_order": "ferromagnetic", "kind_of_order_is_decided_in_this_method": false}, "notes_on_the_results": {"notes": ["The remaining notes are on the crystal's structure and ground state.", "The ground state's moments on protactinium are the spins alone, without the orbital moments that spin–orbit coupling brings. The real moments on protactinium, and their order, may be quite different, or they may vanish.", "The magnetic order is undecided, since an order that lay near or below parallel spins in rougher runs has no final run on this structure.", "A distortion to a lower symmetry strains the crystal by up to 0.2% and shifts atoms by up to 0.03 Å, which is averaged out in the structure that is given."]}, "run_times": {"this_property": ["Our DFT code, r²SCAN+rVV10 single point with Bader charges (20 atoms, 72 k-points, spin-polarised): 4.2 min on 16 vCPUs (Intel Xeon)."]}}